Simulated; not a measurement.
{"series": "The ions of ZrCl(NMe2)ₙ, in the gas", "what_changes": "the number of NMe2 ligands, n", "about": "These values are gathered from the members' own records, and the series may have further members that aren't given here. A pair of members is compared in the methods that have both. The methods disagree on it if two put it in opposite orders, each by more than any stated margin, and it's otherwise too close to tell if one is within that margin. Signs are counted likewise. A percentage is null where the mean size is within the margin. Agreement between methods doesn't show that they're right.", "quantities": [{"quantity": "the vertical ionisation energy, in eV", "methods_and_checks": ["Single points in PySCF, in a triple-zeta basis with diffuse functions (quadruple zeta for CCSD(T)), on ωB97X-D3(BJ) structures, with a shared spin–orbit shift and, unless the value is vertical, zero-point energy. A member may never have been made. The check that follows covers only the members that are marked as within it. On 24 measured vertical ionisation energies of transition metals' compounds (d⁰ and d¹⁰ halides and oxides, metallocenes and two carbonyls), ωB97M-V is off by a mean of 0.22 eV (2.3%), which passes the limit of 5% that was set beforehand, as do its trends."], "members": [{"member": "ZrCl", "note": "It's within the check. The doublet of ZrCl lies too close to its quartet to be sure of its spin.", "ωB97M-V": 6.63, "PBE0-D3(BJ)": 6.76, "r²SCAN-D4": 6.79, "B2GP-PLYP-D3(BJ)": 6.58, "CCSD(T)": 6.61}, {"member": "ZrCl(NMe2)", "note": "The methods disagree on the spin of ZrCl(NMe2): the singlet is lower in ωB97M-V, by up to 0.02 eV. The relaxed ZrCl(NMe2) is taken as the triplet in every method.", "ωB97M-V": 6.33, "PBE0-D3(BJ)": 6.44, "r²SCAN-D4": 6.46, "B2GP-PLYP-D3(BJ)": 6.39, "CCSD(T)": 6.46}, {"member": "ZrCl(NMe2)2", "ωB97M-V": 6.02, "PBE0-D3(BJ)": 5.98, "r²SCAN-D4": 5.97, "B2GP-PLYP-D3(BJ)": 5.91}], "agreement": {"margin": 0.05, "all methods": {"on_each_member's_sign": {"agree": 3, "disagree": 0}, "on_each_pair's_order": {"agree": 3, "disagree": 0}}, "PBE0-D3(BJ) against ωB97M-V": {"on_each_member's_sign": {"agree": 3, "disagree": 0}, "on_each_pair's_order": {"agree": 3, "disagree": 0}, "mean_difference": 0.0667, "mean_absolute_difference_as_percent_of_the_mean_size": 1.5, "mean_absolute_difference_in_changes_between_members_as_percent_of_their_mean_size": 27.9}, "r²SCAN-D4 against ωB97M-V": {"on_each_member's_sign": {"agree": 3, "disagree": 0}, "on_each_pair's_order": {"agree": 3, "disagree": 0}, "mean_difference": 0.08, "mean_absolute_difference_as_percent_of_the_mean_size": 1.8, "mean_absolute_difference_in_changes_between_members_as_percent_of_their_mean_size": 34.4}, "B2GP-PLYP-D3(BJ) against ωB97M-V": {"on_each_member's_sign": {"agree": 3, "disagree": 0}, "on_each_pair's_order": {"agree": 3, "disagree": 0}, "mean_difference": -0.0333, "mean_absolute_difference_as_percent_of_the_mean_size": 1.2, "mean_absolute_difference_in_changes_between_members_as_percent_of_their_mean_size": 27.9}, "CCSD(T) against ωB97M-V": {"on_each_member's_sign": {"agree": 2, "disagree": 0}, "on_each_pair's_order": {"agree": 1, "disagree": 0}, "mean_difference": 0.055, "mean_absolute_difference_as_percent_of_the_mean_size": 1.2, "mean_absolute_difference_in_changes_between_members_as_percent_of_their_mean_size": 50.0}}}, {"quantity": "the adiabatic ionisation energy, in eV", "methods_and_checks": ["Single points in PySCF, in a triple-zeta basis with diffuse functions (quadruple zeta for CCSD(T)), on ωB97X-D3(BJ) structures, with a shared spin–orbit shift and, unless the value is vertical, zero-point energy. A member may never have been made. Each ion has the lowest form that any start reached. Other isomers weren't searched for, and may lie lower. The check that follows covers only the members that are marked as within it. On 23 measured adiabatic ionisation energies of transition metals' compounds (small oxides, carbonyls, Cp compounds and three monofluorides), ωB97M-V is off by a mean of 0.22 eV (2.9%), which passes the limit of 5% that was set beforehand, as do its trends."], "members": [{"member": "ZrCl", "note": "The doublet of ZrCl lies too close to its quartet to be sure of its spin.", "ωB97M-V": 6.52, "PBE0-D3(BJ)": 6.62, "r²SCAN-D4": 6.67, "B2GP-PLYP-D3(BJ)": 6.46, "CCSD(T)": 6.48}, {"member": "ZrCl(NMe2)", "note": "The methods disagree on the spin of ZrCl(NMe2): the singlet is lower in ωB97M-V, by up to 0.02 eV. The relaxed ZrCl(NMe2) is taken as the triplet in every method.", "ωB97M-V": 6.13, "PBE0-D3(BJ)": 6.18, "r²SCAN-D4": 6.16, "B2GP-PLYP-D3(BJ)": 6.12, "CCSD(T)": 6.15}, {"member": "ZrCl(NMe2)2", "ωB97M-V": 5.94, "PBE0-D3(BJ)": 5.91, "r²SCAN-D4": 5.94, "B2GP-PLYP-D3(BJ)": 5.86}], "agreement": {"margin": 0.05, "all methods": {"on_each_member's_sign": {"agree": 3, "disagree": 0}, "on_each_pair's_order": {"agree": 3, "disagree": 0}}, "PBE0-D3(BJ) against ωB97M-V": {"on_each_member's_sign": {"agree": 3, "disagree": 0}, "on_each_pair's_order": {"agree": 3, "disagree": 0}, "mean_difference": 0.04, "mean_absolute_difference_as_percent_of_the_mean_size": 1.0, "mean_absolute_difference_in_changes_between_members_as_percent_of_their_mean_size": 22.4}, "r²SCAN-D4 against ωB97M-V": {"on_each_member's_sign": {"agree": 3, "disagree": 0}, "on_each_pair's_order": {"agree": 3, "disagree": 0}, "mean_difference": 0.06, "mean_absolute_difference_as_percent_of_the_mean_size": 1.0, "mean_absolute_difference_in_changes_between_members_as_percent_of_their_mean_size": 25.9}, "B2GP-PLYP-D3(BJ) against ωB97M-V": {"on_each_member's_sign": {"agree": 3, "disagree": 0}, "on_each_pair's_order": {"agree": 3, "disagree": 0}, "mean_difference": -0.05, "mean_absolute_difference_as_percent_of_the_mean_size": 0.8, "mean_absolute_difference_in_changes_between_members_as_percent_of_their_mean_size": 12.1}, "CCSD(T) against ωB97M-V": {"on_each_member's_sign": {"agree": 2, "disagree": 0}, "on_each_pair's_order": {"agree": 1, "disagree": 0}, "mean_difference": -0.01, "mean_absolute_difference_as_percent_of_the_mean_size": 0.5, "mean_absolute_difference_in_changes_between_members_as_percent_of_their_mean_size": 15.4}}}, {"quantity": "the adiabatic electron affinity, in eV", "methods_and_checks": ["Single points in PySCF, in a triple-zeta basis with diffuse functions (quadruple zeta for CCSD(T)), on ωB97X-D3(BJ) structures, with a shared spin–orbit shift and, unless the value is vertical, zero-point energy. A member may never have been made. Each ion has the lowest form that any start reached. Other isomers weren't searched for, and may lie lower. The check that follows covers only the members that are marked as within it. On 36 measured adiabatic electron affinities of transition metals' compounds (mostly oxides and carbonyls, with only two halides), ωB97M-V is off by a mean of 0.20 eV (9.8%), which passes the limit of 12% that was set beforehand, as do its trends."], "members": [{"member": "ZrCl", "note": "The doublet of ZrCl lies too close to its quartet to be sure of its spin. In the reference determinant of B2GP-PLYP-D3(BJ), ZrCl⁻ is a mixture of spins (⟨S²⟩ is 2.22, against 2.00 for a pure triplet), which makes B2GP-PLYP-D3(BJ) less sure.", "ωB97M-V": 1.13, "PBE0-D3(BJ)": 0.95, "r²SCAN-D4": 0.9, "B2GP-PLYP-D3(BJ)": 1.08, "CCSD(T)": 1.3}, {"member": "ZrCl(NMe2)", "note": "The methods disagree on the spin of ZrCl(NMe2): the singlet is lower in ωB97M-V, by up to 0.02 eV. The relaxed ZrCl(NMe2) is taken as the triplet in every method.", "ωB97M-V": 0.92, "PBE0-D3(BJ)": 0.7, "r²SCAN-D4": 0.7, "B2GP-PLYP-D3(BJ)": 0.84, "CCSD(T)": 1.0}, {"member": "ZrCl(NMe2)2", "ωB97M-V": 0.4, "PBE0-D3(BJ)": 0.28, "r²SCAN-D4": 0.26, "B2GP-PLYP-D3(BJ)": 0.41}], "agreement": {"margin": 0.05, "all methods": {"on_each_member's_sign": {"agree": 3, "disagree": 0}, "on_each_pair's_order": {"agree": 3, "disagree": 0}}, "PBE0-D3(BJ) against ωB97M-V": {"on_each_member's_sign": {"agree": 3, "disagree": 0}, "on_each_pair's_order": {"agree": 3, "disagree": 0}, "mean_difference": -0.173, "mean_absolute_difference_as_percent_of_the_mean_size": 21.2, "mean_absolute_difference_in_changes_between_members_as_percent_of_their_mean_size": 13.7}, "r²SCAN-D4 against ωB97M-V": {"on_each_member's_sign": {"agree": 3, "disagree": 0}, "on_each_pair's_order": {"agree": 3, "disagree": 0}, "mean_difference": -0.197, "mean_absolute_difference_as_percent_of_the_mean_size": 24.1, "mean_absolute_difference_in_changes_between_members_as_percent_of_their_mean_size": 12.3}, "B2GP-PLYP-D3(BJ) against ωB97M-V": {"on_each_member's_sign": {"agree": 3, "disagree": 0}, "on_each_pair's_order": {"agree": 3, "disagree": 0}, "mean_difference": -0.04, "mean_absolute_difference_as_percent_of_the_mean_size": 5.7, "mean_absolute_difference_in_changes_between_members_as_percent_of_their_mean_size": 12.3}, "CCSD(T) against ωB97M-V": {"on_each_member's_sign": {"agree": 2, "disagree": 0}, "on_each_pair's_order": {"agree": 1, "disagree": 0}, "mean_difference": 0.125, "mean_absolute_difference_as_percent_of_the_mean_size": 12.2, "mean_absolute_difference_in_changes_between_members_as_percent_of_their_mean_size": 42.9}}}, {"quantity": "the peak of the total cross section for ionisation by electrons, in Å²", "methods_and_checks": ["The binary-encounter-Bethe (BEB) model, on PySCF's Hartree–Fock orbitals with its threshold moved to DFT's ionisation energy, or on G₀W₀'s levels from ωB97X-D3(BJ). Both have core potentials beyond Ne. On 1 measured peak cross section of a transition metal's compound, BEB on Hartree–Fock's levels is off by 0.30 Å² (2.0%), but that is too few to judge."], "members": [{"member": "ZrCl", "note": "The doublet of ZrCl lies too close to its quartet to be sure of its spin.", "BEB on Hartree–Fock's levels": 10.3, "BEB on G₀W₀'s levels": 10.7}, {"member": "ZrCl(NMe2)", "note": "The methods disagree on the spin of ZrCl(NMe2): the singlet is lower in ωB97M-V, by up to 0.02 eV. The relaxed ZrCl(NMe2) is taken as the triplet in every method.", "BEB on Hartree–Fock's levels": 15.9, "BEB on G₀W₀'s levels": 18.2}, {"member": "ZrCl(NMe2)2", "BEB on Hartree–Fock's levels": 23.1, "BEB on G₀W₀'s levels": 26.4}], "agreement": {"BEB on G₀W₀'s levels against BEB on Hartree–Fock's levels": {"on_each_member's_sign": {"agree": 3, "disagree": 0}, "on_each_pair's_order": {"agree": 3, "disagree": 0}, "mean_difference": 2.0, "mean_absolute_difference_as_percent_of_the_mean_size": 12.2, "mean_absolute_difference_in_changes_between_members_as_percent_of_their_mean_size": 22.7}}}, {"quantity": "the mean static electronic polarisability, in Å³", "methods_and_checks": ["ωB97M-V without its VV10 term, in PySCF, with all electrons in x2c-TZVPPall and diffuse functions. The polarisability is the electronic part alone, from the dipole in small static fields. The check that follows covers only the members that are marked as within it. On 16 measured polarisabilities (of hydrides, halides, three metallocenes and OsO4), ωB97M-V is off by a mean of 0.31 Å³ (3.6%), which passes the limit of 6% that was set beforehand, as do its trends."], "members": [{"member": "ZrCl", "note": "The doublet of ZrCl lies too close to its quartet to be sure of its spin.", "ωB97M-V": 17.8}, {"member": "ZrCl(NMe2)", "note": "The methods disagree on the spin of ZrCl(NMe2): the singlet is lower in ωB97M-V, by up to 0.02 eV. The relaxed ZrCl(NMe2) is taken as the triplet in every method.", "ωB97M-V": 18.5}, {"member": "ZrCl(NMe2)2", "ωB97M-V": 20.6}]}]}